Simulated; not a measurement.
{"formula": "Cd(SH)Cl", "space_group": "Pmn2_1", "property": "Bader charges", "method": {"name": "r²SCAN, with Bader's analysis of the density", "program": "our DFT code", "known_error": "In our tests on over 100 crystals, our DFT code's and VASP's mean charges of an element differed by 0.01 e in the median, and by about 0.3 e at most, in perchlorates, where our DFT code's match a calculation with all the electrons."}, "notes": ["A Bader charge is not an oxidation state: in a salt it's usually smaller, and in an alloy it also counts how the atoms share the space.", "Our own script averages the atoms' charges, and gives any maximum of the density on a bond between two like atoms of a non-metal or metalloid to those atoms.", "The remaining notes are on the crystal's structure and ground state.", "The gap in r²SCAN is typically 20 to 30% too narrow, by our tests."], "structure": {"cell": {"a": 3.972, "b": 6.561, "c": 6.05}, "sites": [["Cd", "2a", 0, 0.2404, 0], ["H", "2a", 0, 0.7766, 0.1002], ["S", "2a", 0, 0.9134, 0.2668], ["Cl", "2a", 0, 0.5829, 0.7413]], "relaxed_in": "r²SCAN", "starting_structure": "a calculated one, made by putting other elements into a structure from the Materials Project or the Crystallography Open Database and relaxing it with the learned potential PET-OMat"}, "values": {"mean_charges_e": {"Cd": 1.12, "H": 0.05, "S": -0.5, "Cl": -0.67}, "mean_basin_volumes_Å3": {"Cd": 16.8, "H": 5.9, "S": 26.6, "Cl": 29.4}}, "ground_state": {"method": "r²SCAN", "program": "our DFT code", "energy_above_hull_meV_per_atom": 0, "magnetic_order": "none"}, "run_times": {"this_property": ["Our DFT code, r²SCAN single point with Bader charges (8 atoms, 240 k-points): 23 s on 4 vCPUs (Intel Xeon)."]}}